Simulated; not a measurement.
{"formula": "CsTlWBr6", "space_group": "P-31c", "property": "orbital make-up of the electronic states", "method": {"name": "r²SCAN+U+rVV10 (U = 3 eV on W), with Löwdin's projections of the states", "program": "our DFT code", "known_error": "In our tests on eleven compounds of Cr to Ni, VASP's U, which acts on other orbitals than our DFT code's, gave the d states 1 to 9 points more of the valence edge, in one made the lowest empty state another band's, and moved the d states' centre up by up to 0.4 eV and the anion's p down by up to 0.6 in the five where those were compared, while another choice of orbitals often changes a share by 10 to 60% of itself."}, "notes": ["Our DFT code projects the states on free atoms' orbitals, made orthogonal by Löwdin's method, and our own script averages over energy, so counts and shares are approximate.", "A shell's centre is the mean energy of the middle 80% of its filled states, over all its element's atoms, and its marks are the means around their 10% and 90% points. Its count includes its share of the bonds, so a formally empty shell has one too.", "Energies are from the valence-band top, and states are counted down to −17 eV. A shell may have gaps between its marks, so its centre is a mean and needn't be a level. Weight in a distant band can pull a mark far out, and the centre too.", "The U lowers the filled states of the shell that it acts on and raises the empty ones, so these figures depend on its size.", "The shares of the highest filled and the lowest empty state are means over any states that are degenerate with them. Those within 0.3 eV can differ, since a flatter band nearby can outweigh that state.", "The rest of the states lies in shells that aren't named, such as most elements' outer s, or in no orbital, as between the atoms. Most metals' empty p shells aren't projected on, so their neighbours' counts and shares take in part of that weight.", "The empty d shell of Cs isn't projected on, so the other atoms' shares take in part of that weight.", "These states are calculated without spin–orbit coupling, which would split Br 4p, Cs 5p, Tl 6p and W 5d.", "The remaining notes are on the crystal's structure and ground state.", "The magnetic orders were compared without spin–orbit coupling, which is strong on W, and can change which is lowest.", "r²SCAN+U+rVV10 can choose the wrong magnetic order, or give one to a crystal that really has none."], "caution": "The crystal's structure or ground state is in some doubt; see the notes after the results.", "values": {"filled_shells": {"Cs 5p": {"electrons_per_atom": 6.0, "centre_eV": -7.39, "lower_mark_eV": -7.4, "upper_mark_eV": -7.1}, "Tl 6s": {"electrons_per_atom": 2.0, "centre_eV": -3.79, "lower_mark_eV": -5.0, "upper_mark_eV": -0.7}, "Tl 6p": {"electrons_per_atom": 0.8, "centre_eV": null, "lower_mark_eV": null, "upper_mark_eV": -1.2}, "W 5d": {"electrons_per_atom": 4.3, "centre_eV": null, "lower_mark_eV": null, "upper_mark_eV": -0.5}, "Br 4p": {"electrons_per_atom": 5.4, "centre_eV": -2.11, "lower_mark_eV": -4.0, "upper_mark_eV": -0.9}}, "shares_within_0.3_eV_of_the_valence_band_top_percent": {"Br 4p": 59, "W 5d": 28, "Tl 6s": 10, "Tl 6p": 1, "the rest": 2}, "shares_within_0.3_eV_of_the_conduction_band_bottom_percent": {"W 5d": 70, "Br 4p": 25, "Tl 6p": 2, "Tl 6s": 1, "the rest": 2}, "shares_of_the_highest_filled_state_percent": {"Br 4p": 61, "W 5d": 26, "Tl 6s": 12, "the rest": 1}, "shares_of_the_lowest_empty_state_percent": {"W 5d": 72, "Br 4p": 23, "Tl 6p": 3, "the rest": 2}, "other_spins_edge_below_the_valence_band_top_eV": 0.7, "other_spins_edge_above_the_conduction_band_bottom_eV": 1.11, "top_and_bottom_have_opposite_spins": false}, "structure": {"cell": {"a": 8.028, "c": 12.685}, "sites": [["Cs", "2b", 0, 0, 0], ["Tl", "2c", "1/3", "2/3", 0.25], ["W", "2d", "2/3", "1/3", 0.25], ["Br", "12i", 0.0689, 0.4131, 0.6329]], "relaxed_in": "r²SCAN+U+rVV10 (U = 3 eV on W)", "starting_structure": "a calculated one from the Alexandria database"}, "ground_state": {"method": "r²SCAN+U+rVV10", "program": "our DFT code", "energy_above_hull_meV_per_atom": 118, "magnetic_order": "ferromagnetic"}, "notes_on_the_results": {"notes": ["Part of Tl 6p lies far down, among the s bands, which pull its lower mark down to −14.5 eV, and can pull its centre too, which comes out at −4.33 eV, so neither is given as a value.", "Part of W 5d lies far down, among the s bands, which pull its lower mark down to −7.1 eV, and can pull its centre too, which comes out at −3.28 eV, so neither is given as a value.", "The highest energy at which Cs 5p holds most of the states is −7.35 eV, and the next band begins 2.20 eV above that.", "The remaining notes are on the crystal's structure and ground state.", "The spins lie 7.9 Å or more apart and hardly couple, so they would be paramagnetic at all but the lowest temperatures.", "The electrons with a U may settle in several states, and this is the lowest that a search found in this cell.", "The gap in r²SCAN+U+rVV10 may be too narrow, but a U on Mo or W can also open a gap in a crystal that is really a metal."]}, "run_times": {"this_property": ["Our DFT code, r²SCAN+U+rVV10 single point with density of states (18 atoms, 48 k-points, 320-point k-mesh for the density of states, spin-polarised): 81 s on 16 vCPUs (Intel Xeon)."]}}